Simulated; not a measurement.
{"formula": "Na2PtH4", "space_group": "I4/mmm", "property": "elastic stiffness", "method": {"name": "r²SCAN, from the stresses under strains of about 1% with the atoms relaxed, at 0 K", "program": "dft", "known_error": "In our tests of r²SCAN on semiconductors and insulators without moments, the bulk modulus was typically 6% from the measured one (167 crystals), and the shear modulus 4%, mostly too high (57)."}, "notes": ["The constants are the independent ones, in Voigt's notation, with x along a and y in the plane of a and b.", "The first three moduli are a polycrystal's, as Hill's means of Reuss's and Voigt's bounds, and they give the sound speeds and the Debye temperature. The hydrostatic bulk modulus is a single crystal's, in the limit of zero pressure. The minimum conductivity is Cahill's estimate of what vibrations alone would carry in the same solid fully disordered, at high temperature, and isn't the crystal's.", "An elastically stable crystal can still have unstable vibrations.", "The values leave out spin–orbit coupling.", "The remaining notes are on the crystal's structure and ground state.", "The gap in r²SCAN is typically 20 to 30% too narrow, by our tests.", "With spin–orbit coupling a gap in r²SCAN is usually too narrow, so it needn't be nearer the real one than the gap without."], "structure": {"cell": {"a": 5.209, "c": 6.627}, "sites": [["Na", "4d", 0, 0.5, 0.25], ["Pt", "2a", 0, 0, 0], ["H", "8h", 0.2231, 0.2231, 0]], "relaxed_in": "r²SCAN", "starting_structure": "a measured one, of the deuterated compound, from the Crystallography Open Database"}, "values": {"bulk_modulus_GPa": 25.9, "shear_modulus_GPa": 14.2, "young_modulus_GPa": 36.0, "poisson_ratio": 0.27, "elastically_stable": true, "elastic_constants_GPa": {"C11": 55.2, "C12": 10.1, "C13": 12.8, "C33": 51.1, "C44": 10.7, "C66": 11.4}, "density_g_per_cm3": 4.53, "hydrostatic_bulk_modulus_GPa": 25.9, "bulk_modulus_bounds_GPa": [25.9, 25.9], "shear_modulus_bounds_GPa": [13.5, 14.9], "universal_anisotropy_index": 0.54, "bulk_over_shear_modulus": 1.82, "young_moduli_along_x_y_z_GPa": [51.1, 51.1, 46.1], "linear_compressibilities_along_x_y_z_per_TPa": [12.7, 12.7, 13.2], "longitudinal_sound_speed_km_per_s": 3.15, "transverse_sound_speed_km_per_s": 1.77, "mean_sound_speed_km_per_s": 1.97, "debye_temperature_K": 251, "minimum_lattice_thermal_conductivity_W_per_m_K": 0.68}, "ground_state": {"method": "r²SCAN", "program": "dft", "energy_above_hull_meV_per_atom": 0, "magnetic_order": "none"}, "run_times": {"this_property": ["r²SCAN relaxation in a fixed cell for the elastic constants, 4 runs (7 atoms, 192 k-points, 3 steps): 9 to 12 s each on 4 vCPUs (AMD EPYC), summing to 43 s."]}}